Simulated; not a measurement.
{"formula": "CaB4S7", "space_group": "Pmn2_1", "property": "point defect", "of": {"defect": "Li on Ca's site"}, "method": {"name": "HSE06 supercell at one k-point, with the atoms held where r²SCAN left them after a search in PBEsol, and corrected for its size", "program": "VASP 6.6.1, with our DFT code for the band gap and the permittivities, and pydefect 0.10.1 for the correction", "known_error": "Only two deep acceptors' levels were checked, which were 0.06 and 0.13 eV deeper than measured; it binds localised holes less deeply than our study in r²SCAN, by up to 2 eV in the widest gaps."}, "notes": ["Charges from +3 to −1 were calculated, in a supercell of 96 atoms whose images lie 10.9 Å apart. There, at one mean-value k-point, away from Γ, VASP relaxed 17 defect structures with PBEsol, and then, with r²SCAN, the best at each charge that the defect held. A relaxation stops, often at its first step in the second functional, once it is predicted to gain under 4 meV more in the first or 8 meV in the second, and that gain is counted. One that runs out of steps may have up to 50 meV left. The size correction (after Kumagai and Oba) uses a static permittivity of 11.1 to 17.9 by axis.", "Each charge's spin was chosen at a k-point that splits degenerate levels, and in PBEsol unless another came close there, so a higher one may be the true one. Only the nearest neighbours are listed, so longer bonds may be left out.", "The remaining notes are on the crystal's structure and ground state.", "The gap in r²SCAN is typically 20 to 30% too narrow, by our tests."], "caution": "Some of these results are doubtful; see the notes after them.", "structure": {"cell": {"a": 13.165, "b": 5.469, "c": 5.27}, "sites": [["Ca", "2a", 0, 0.1569, 0], ["B", "4b", 0.1228, 0.6694, 0.3721], ["B", "4b", 0.2475, 0.1744, 0.389], ["S", "2a", 0, 0.8238, 0.4878], ["S", "4b", 0.1232, 0.3328, 0.4668], ["S", "4b", 0.1255, 0.7124, 1.0106], ["S", "4b", 0.2402, 0.8385, 0.5111]], "relaxed_in": "r²SCAN", "starting_structure": "a calculated one from the Alexandria database"}, "values": {"host_band_gap_eV": 3.77, "stable_charges": [0, -1], "further_charges_may_be_stable": true, "transition_levels": [{"charges": "0/-1", "above_valence_band_eV": 0.39, "below_conduction_band_eV": 3.38}]}, "ground_state": {"method": "r²SCAN", "program": "our DFT code", "energy_above_hull_meV_per_atom": 43, "magnetic_order": "none"}, "notes_on_the_results": {"notes": ["VASP then ran HSE06 on four of the defect's structures and on the perfect cell, with the atoms held. Those are the states that were stable in r²SCAN or might become so, and the hybrid hasn't tested any other charge. The valence-band top is the perfect cell's highest level, moved by r²SCAN's step from its k-point to the true top, and the gap of 3.8 eV is HSE06's by our DFT code.", "A charge of +1 isn't counted, since its last carriers are probably the band's own, which only so small a cell holds near the defect.", "As the Fermi level rises through the gap, the defect's charge seems to go from +1 to 0, then −1. (+1/0) isn't settled, and came out 0.02 eV above the valence-band top and 3.76 eV below the conduction-band bottom. (0/−1) lies 0.39 eV above the valence-band top and 3.38 eV below the conduction-band bottom.", "Counting from the valence-band top, the study from r²SCAN's energies, in the same gap, has (0/−1) at 0.59 eV. That study's energy at a charge of 0 isn't plain r²SCAN's, whose self-interaction tends to spread a carrier. The trapped hole's energy is taken from its orbital, as calculated in the same structure without that carrier.", "At a charge of −1, it has 7 S at 2.48 to 3.50 Å, where Ca had 12 S at 2.94 to 3.46 Å (of which 5 S are now 3.76 to 4.11 Å away), and lies 0.8 Å off the site. At a charge of 0, with one unpaired electron and 61% of the atoms' spin on one S, it has 7 S at 2.45 to 3.51 Å, where Ca had 12 S at 2.94 to 3.46 Å (of which 5 S are now 3.75 to 4.17 Å away), and lies 0.9 Å off the site. At a charge of +1, with two unpaired electrons and 67% of the atoms' spin on four S, it has 5 S at 2.51 to 2.62 Å, where Ca had 12 S at 2.94 to 3.46 Å (of which 8 S are now 3.70 to 4.84 Å away), and lies 1.8 Å off the site.", "With self-interaction taken out, the study in r²SCAN traps a hole 0.59 eV from the valence-band top, at a charge of 0. Methods can differ by half an eV or more on such a carrier, even on one structure.", "No starting structure put a second hole into the first one's distortion, so a state with two may lie lower than any here, which would deepen its level or add one.", "HSE06 often makes so wide a gap too narrow, by a few tenths of an eV or, in the widest, by over 2 eV, so levels may lie further from one edge or both than is given, and one just inside the true gap may be missed."]}, "run_times": {"this_property": ["Our DFT code, r²SCAN single point (24 atoms, 36 k-points): 22 s on 4 vCPUs (Intel Xeon).", "Our DFT code, HSE06 single point with band energies (24 atoms, 18 k-points, bands at 6 k-points): 99 s on 16 vCPUs (AMD EPYC).", "Our DFT code, r²SCAN single point with band energies (24 atoms, 64 k-points, bands at 4 k-points): 52 s on 4 vCPUs (Intel Xeon).", "Our DFT code, r²SCAN DFPT Γ-point phonons, permittivity and Born charges with their ground state (24 atoms, 36 k-points, further k-points of its own for the field's response): 71 s on 16 vCPUs (AMD EPYC).", "Our DFT code, r²SCAN DFPT Γ-point phonons with their ground state (24 atoms, 100 k-points): 90 s on 16 vCPUs (AMD EPYC).", "pydefect, finite-size charge corrections, 28 runs: 2 to 8 s each on 4 vCPUs (AMD EPYC), summing to 1.8 min.", "Its runs, timed or not, include those on the perfect crystal, and the semilocal search for the defect's structures."]}}